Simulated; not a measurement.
{"series": "Core levels after adsorption of the compounds MMe3 on hydroxylated α-Al₂O₃(0001), with 15.3 bridging OH per nm²", "what_changes": "the central atom M", "about": "These values are gathered from the members' own records, and the series may have further members that aren't given here. A pair of members is compared in the methods that have both. The methods disagree on it if two put it in opposite orders, each by more than any stated margin, and it's otherwise too close to tell if one is within that margin. Signs are counted likewise. A percentage is null where the mean size is within the margin. Agreement between methods doesn't show that they're right.", "quantities": [{"quantity": "shift of the named atom's line from the free molecule's, in eV", "methods_and_checks": ["Plane-wave PAW DFT in VASP 6.6.1, as the difference of total energies with and without a core hole, corrected on a surface for the hole's periodic images. Each functional takes the same structure, which r²SCAN+rVV10 in our DFT code relaxed, mostly from a learned potential's proposal. Each element's binding energies are tied to one measured line, so the functionals' agreement on their size shows little, and it's their changes between members that test them. The runs have a frozen core, and on our test molecules r²SCAN's 2p shifts of Al, Si, P and S were on average 6 to 7% larger than all-electron PySCF's, by up to 0.6 eV, and some metals' were off by as large a share or more. A small shift whose initial- and final-state parts nearly cancel can be off by a larger one. A member with unlike atoms of an element gives the sort that its note names. Unless the quantity names an element, that atom can be of another element from one member to the next, as the one that binds comes first. Outside metals each face has its own zero, its vacuum level, so a change of binding energy between faces includes that of their potentials, and spectra wouldn't show it as it stands. Members can differ in their site and coverage, and their own records have the known errors."], "members": [{"member": "BMe3", "note": "1s of B in BMe3, bonded to 3 C, and to O of the surface; counted from free BMe3's B bonded to 3 C; its sort is unchecked against measurements", "r²SCAN": -2.43, "HSE06": -2.51, "PBEsol": -2.45}, {"member": "AlMe3", "note": "2p3/2 of Al in AlMe3, bonded to 3 C, and to O of the surface; counted from free AlMe3's Al bonded to 3 C; its sort is unchecked against measurements", "r²SCAN": -2.46, "HSE06": -2.51, "PBEsol": -2.51}, {"member": "GaMe3", "note": "2p3/2 of Ga in GaMe3, bonded to 3 C, and to O of the surface; counted from free GaMe3's Ga bonded to 3 C; its sort is unchecked against measurements", "r²SCAN": -2.22, "HSE06": -2.23, "PBEsol": -2.25}, {"member": "InMe3", "note": "3d5/2 of In in InMe3, bonded to 3 C, and to O of the surface; counted from free InMe3's In bonded to 3 C; its sort is unchecked against measurements", "r²SCAN": -2.03, "HSE06": -2.04, "PBEsol": -2.06}], "agreement": {"margin": 0.1, "all methods": {"on_each_member's_sign": {"agree": 4, "disagree": 0}, "on_each_pair's_order": {"agree": 5, "disagree": 0, "too_close_to_tell": 1}}, "HSE06 against r²SCAN": {"on_each_member's_sign": {"agree": 4, "disagree": 0}, "on_each_pair's_order": {"agree": 5, "disagree": 0, "too_close_to_tell": 1}, "mean_difference": -0.0375, "mean_absolute_difference_as_percent_of_the_mean_size": 1.6, "mean_absolute_difference_in_changes_between_members_as_percent_of_their_mean_size": 16.7}, "PBEsol against r²SCAN": {"on_each_member's_sign": {"agree": 4, "disagree": 0}, "on_each_pair's_order": {"agree": 5, "disagree": 0, "too_close_to_tell": 1}, "mean_difference": -0.0325, "mean_absolute_difference_as_percent_of_the_mean_size": 1.4, "mean_absolute_difference_in_changes_between_members_as_percent_of_their_mean_size": 6.0}}}, {"quantity": "C 1s binding energy from the clean face's vacuum level, in eV", "methods_and_checks": ["Plane-wave PAW DFT in VASP 6.6.1, as the difference of total energies with and without a core hole, corrected on a surface for the hole's periodic images. Each functional takes the same structure, which r²SCAN+rVV10 in our DFT code relaxed, mostly from a learned potential's proposal. Each element's binding energies are tied to one measured line, so the functionals' agreement on their size shows little, and it's their changes between members that test them. The runs have a frozen core, and on our test molecules r²SCAN's 2p shifts of Al, Si, P and S were on average 6 to 7% larger than all-electron PySCF's, by up to 0.6 eV, and some metals' were off by as large a share or more. A small shift whose initial- and final-state parts nearly cancel can be off by a larger one. A member with unlike atoms of an element gives the sort that its note names. Unless the quantity names an element, that atom can be of another element from one member to the next, as the one that binds comes first. Outside metals each face has its own zero, its vacuum level, so a change of binding energy between faces includes that of their potentials, and spectra wouldn't show it as it stands. Members can differ in their site and coverage, and their own records have the known errors."], "members": [{"member": "BMe3", "note": "1s of C in BMe3, bonded to 3 H and B; its sort is unchecked against measurements", "r²SCAN": 287.91, "HSE06": 287.9, "PBEsol": 287.97}, {"member": "AlMe3", "note": "1s of C in AlMe3, bonded to 3 H and Al; its sort is unchecked against measurements", "r²SCAN": 287.64, "HSE06": 287.64, "PBEsol": 287.74}, {"member": "GaMe3", "note": "1s of C in GaMe3, bonded to 3 H and Ga; its sort is unchecked against measurements", "r²SCAN": 288.0, "HSE06": 288.0, "PBEsol": 288.09}, {"member": "InMe3", "note": "1s of C in InMe3, bonded to 3 H and In; its sort is unchecked against measurements", "r²SCAN": 287.93, "HSE06": 287.95, "PBEsol": 288.04}], "agreement": {"margin": 0.1, "all methods": {"on_each_member's_sign": {"agree": 4, "disagree": 0}, "on_each_pair's_order": {"agree": 3, "disagree": 0, "too_close_to_tell": 3}}, "HSE06 against r²SCAN": {"on_each_member's_sign": {"agree": 4, "disagree": 0}, "on_each_pair's_order": {"agree": 3, "disagree": 0, "too_close_to_tell": 3}, "mean_difference": 0.0025, "mean_absolute_difference_as_percent_of_the_mean_size": 0.0, "mean_absolute_difference_in_changes_between_members_as_percent_of_their_mean_size": 8.2}, "PBEsol against r²SCAN": {"on_each_member's_sign": {"agree": 4, "disagree": 0}, "on_each_pair's_order": {"agree": 3, "disagree": 0, "too_close_to_tell": 3}, "mean_difference": 0.09, "mean_absolute_difference_as_percent_of_the_mean_size": 0.0, "mean_absolute_difference_in_changes_between_members_as_percent_of_their_mean_size": 14.5}}}, {"quantity": "shift from the substrate's own line, of a surface atom that the species has changed, in eV", "methods_and_checks": ["Plane-wave PAW DFT in VASP 6.6.1, as the difference of total energies with and without a core hole, corrected on a surface for the hole's periodic images. Each functional takes the same structure, which r²SCAN+rVV10 in our DFT code relaxed, mostly from a learned potential's proposal. Each element's binding energies are tied to one measured line, so the functionals' agreement on their size shows little, and it's their changes between members that test them. The runs have a frozen core, and on our test molecules r²SCAN's 2p shifts of Al, Si, P and S were on average 6 to 7% larger than all-electron PySCF's, by up to 0.6 eV, and some metals' were off by as large a share or more. A small shift whose initial- and final-state parts nearly cancel can be off by a larger one. A member with unlike atoms of an element gives the sort that its note names. Unless the quantity names an element, that atom can be of another element from one member to the next, as the one that binds comes first. Outside metals each face has its own zero, its vacuum level, so a change of binding energy between faces includes that of their potentials, and spectra wouldn't show it as it stands. Members can differ in their site and coverage, and their own records have the known errors."], "members": [{"member": "BMe3", "note": "1s of surface O bonded to H and Al, and to B of the species; its sort is unchecked against measurements", "r²SCAN": 1.86, "HSE06": 1.88, "PBEsol": 1.78}, {"member": "AlMe3", "note": "1s of surface O bonded to H and 2 Al, and to Al of the species; its sort is unchecked against measurements", "r²SCAN": 2.17, "HSE06": 2.17, "PBEsol": 2.0}, {"member": "GaMe3", "note": "1s of surface O bonded to H and 2 Al, and to Ga of the species; its sort is unchecked against measurements", "r²SCAN": 1.8, "HSE06": 1.82, "PBEsol": 1.68}, {"member": "InMe3", "note": "1s of surface O bonded to H and 2 Al, and to In of the species; its sort is unchecked against measurements", "r²SCAN": 1.65, "HSE06": 1.67, "PBEsol": 1.52}], "agreement": {"margin": 0.1, "all methods": {"on_each_member's_sign": {"agree": 4, "disagree": 0}, "on_each_pair's_order": {"agree": 5, "disagree": 0, "too_close_to_tell": 1}}, "HSE06 against r²SCAN": {"on_each_member's_sign": {"agree": 4, "disagree": 0}, "on_each_pair's_order": {"agree": 5, "disagree": 0, "too_close_to_tell": 1}, "mean_difference": 0.015, "mean_absolute_difference_as_percent_of_the_mean_size": 0.8, "mean_absolute_difference_in_changes_between_members_as_percent_of_their_mean_size": 3.7}, "PBEsol against r²SCAN": {"on_each_member's_sign": {"agree": 4, "disagree": 0}, "on_each_pair's_order": {"agree": 5, "disagree": 0, "too_close_to_tell": 1}, "mean_difference": -0.125, "mean_absolute_difference_as_percent_of_the_mean_size": 6.7, "mean_absolute_difference_in_changes_between_members_as_percent_of_their_mean_size": 17.3}}}]}